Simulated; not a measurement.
{"formula": "Na4MoO2N2", "space_group": "P-1", "property": "spin–orbit splittings at the band edges", "method": {"name": "r²SCAN with spin–orbit coupling", "program": "dft", "known_error": "In our tests on 11 semiconductors with no atom heavier than tellurium, r²SCAN's split-off energies were typically 5% under the measured ones (in Carrier and Wei, arXiv:cond-mat/0403409), while its gaps are usually too narrow, and its spin splittings have had only one test against measurement (Sakano et al., arXiv:1205.3005)."}, "notes": ["The bands, and so the gap, were made self-consistent with spin–orbit coupling, with no atom moved.", "The crystal has an inversion, which with time reversal keeps every level twofold, so no band's spins are split.", "Coordinates of k are in the reciprocal axes of the conventional cell.", "The remaining notes are on the crystal's structure and ground state.", "The gap in r²SCAN is typically 20 to 30% too narrow, by our tests."], "structure": {"cell": {"a": 5.844, "b": 5.868, "c": 8.808, "alpha": 82.9, "beta": 71.77, "gamma": 68.94}, "sites": [["Na", "2i", 0.0205, 0.2612, 0.4422], ["Na", "2i", 0.1102, 0.7226, 0.1832], ["Na", "2i", 0.2591, 0.2384, 0.0165], ["Na", "2i", 0.445, 0.2418, 0.5988], ["Mo", "2i", 0.3413, 0.7199, 0.7626], ["O", "2i", 0.1407, 0.5162, 0.8141], ["O", "2i", 0.3477, 0.8434, 0.9468], ["N", "2i", 0.2054, 0.9622, 0.6376], ["N", "2i", 0.3446, 0.4559, 0.3535]], "relaxed_in": "r²SCAN", "starting_structure": "a calculated one from the Materials Project"}, "values": {"r²SCAN_gap_without_the_coupling_eV": 2.71, "r²SCAN_gap_with_the_coupling_eV": 2.71, "valence_top_at": "zone-boundary point k = (0.5, 0.5, 0.5)", "conduction_bottom_at": "Γ", "valence_spin_splitting_meV": 0, "valence_spin_splitting_coefficient_α_eV_Å": 0, "conduction_spin_splitting_meV": 0, "conduction_spin_splitting_coefficient_α_eV_Å": 0}, "ground_state": {"method": "r²SCAN", "program": "dft", "energy_above_hull_meV_per_atom": 0, "magnetic_order": "none"}, "notes_on_the_results": {"notes": ["Without the coupling, neither edge is a threefold level that lies clear of the other bands, so no split-off energy is given."]}, "run_times": {"this_property": ["r²SCAN+SOC single point with band energies (18 atoms, 32 k-points, with a search for the band edges over many further k-points): 15 s on 16 vCPUs (AMD EPYC)."]}}